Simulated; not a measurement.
{"material": "amorphous SiO₂/largely crystalline HfO₂ with an oxide layer of 75% Nd and 25% Mo", "family": "dipole layers between amorphous silica and largely crystalline hafnia", "design": {"dopant": "Nd", "codopant": "Mo", "share": 25}, "added_cations_1e14_per_cm2": {"Mo": 1.81, "Nd": 5.44}, "method": "Learned potentials made this structure. NEP89 quenched the two films, and PET-MAD relaxed them, and then, with every mass set to 25 u, melted the middle of the stack at 5000 K, held it at 3200 K for 4.5 ps, cooled it to 1400 K in 9 ps and then to 100 K, and relaxed it. r²SCAN in our DFT code at 500 eV (PAW, Γ point, dipole correction) then relaxed it for up to 12 steps, towards 0.12 eV/Å. Atoms tagged 0 stayed where the potentials put them, and those tagged 2 moved as one body. The undoped stacks' and crystalline oxides' values were calculated beforehand in our DFT code, with the same PAW files. A threshold shift is the vacuum step of a blank, which is the same stack with a layer of HfO₂, less this stack's. The learned potential is poor for open 4f shells, so it melted La in place of Nd, and only the DFT relaxation tells the two apart. There Nd is trivalent, with its 4f electrons held in the core, so their levels are left out of the gap.", "check_against_measurements": "This method missed its check: for six elements, differences between mean shifts were 0.32 V off, where 0.25 was allowed and predicting no change gives 0.44. That supports a large change's direction, and not its size. The other quantities are unchecked. No measured shift was compared for Mo. No measured shift was compared for Nd.", "limits": "There is no silicon channel, gate metal or fixed charge, and the layer was put at the interface by hand. The potentials have no explicit long-range electrostatics. PET-MAD's energies favour large dipoles more than r²SCAN's do, so it probably exaggerates differences between layers. The slab's free faces can set its gap. The melt's height is fixed by an assumed volume for each oxide, which the added thickness mostly repeats.", "note": "This is one small glass. Its step scatters from glass to glass by 0.6 to 1.2 V, depending on the layer, so only the mean of many is a prediction. A state's shares are as our DFT code divides it among the atoms, and another division would give other shares.", "caution": "Some of these results are doubtful; see the notes after them.", "zero_of_the_shifts": "The blank only adds HfO₂ to HfO₂, which should shift nothing, yet its vacuum step lies 0.26 ± 0.05 V from that of the stack with no layer, for an unknown cause. So the zero of these shifts is unsure by about that much, and those from the blank were mostly more negative than the measured ones.", "threshold_shift_of_all_cells_V": {"mean": -0.444, "standard_error": 0.076, "cells": 126, "mean_from_the_stack_with_no_layer": -0.181}, "r2SCAN": {"vacuum_step_hafnia_less_silica_eV": 0.673, "slab_gap_eV": 2.732, "highest_filled_state_shares": {"Si": 0.0, "O": 0.95, "Hf": 0.05, "Nd": 0.0, "Mo": 0.0}, "lowest_empty_state_shares": {"Si": 0.01, "O": 0.38, "Hf": 0.03, "Nd": 0.03, "Mo": 0.56}, "threshold_shift_V": -2.2, "largest_force_left_eV_per_angstrom": 0.078, "dopants": {"Mo": {"effective_coordination_number": 4.66, "oxygen_bond_angstrom": 1.83, "share_of_its_oxygens_on_Si": 0.2, "share_of_its_oxygens_on_Hf": 0.3}, "Nd": {"effective_coordination_number": 5.33, "oxygen_bond_angstrom": 2.382, "share_of_its_oxygens_on_Si": 0.33, "share_of_its_oxygens_on_Hf": 0.52}}, "Si_O_Si_bridges": 43, "oxygens_on_one_Si": 9, "O_O_bonds": 0}, "structure_from_the_learned_potentials": {"cell_angstrom": [10.5, 10.5, 30.0], "elements": "Si O O O O O O O O O Si O Si O O Si Si Si O O O O Si O O O O O Si O O Si O O O Si Si O O O O O O O O Si O Si O O Si Si Si O Si Si Si Si O O Si O O Si O O O Si O O Si O O O Hf Hf Hf O O Hf Hf O O O O Hf O O O Hf O O Hf O O O Hf O O Hf Hf Hf O Hf O O O O Hf O Hf O O O Hf Hf O O O O Hf O Hf O Hf O O O O Hf O O O O O O O Hf O O O O Hf Hf Nd O O O Mo O Nd Mo O O O O O O O Nd O Nd Nd Nd O O O", "tags": "10111111100010110000100100100100111111000100100010111111100011001100011121121111111122221112121212122121122122222111212221212212122211211121122211111111111111111111111", "positions_angstrom": [[7.125, 5.7, 13.501], [1.604, 3.578, 8.715], [9.081, 1.605, 9.66], [10.0, 4.125, 9.881], [8.361, 6.012, 12.443], [7.936, 9.76, 9.974], [6.91, 0.37, 12.245], [4.164, 6.085, 10.866], [5.224, 9.478, 10.674], [5.848, 6.997, 9.078], [1.526, 3.075, 7.182], [8.261, 9.441, 5.451], [9.857, 2.624, 10.612], [1.726, 1.472, 7.117], [9.71, 8.104, 11.963], [0.714, 8.659, 11.84], [8.939, 3.014, 6.097], [4.393, 4.19, 7.124], [9.164, 0.213, 7.574], [5.529, 4.785, 6.066], [2.736, 10.442, 10.174], [5.599, 0.946, 6.279], [9.341, 0.075, 5.956], [0.892, 10.255, 12.013], [7.541, 5.536, 7.635], [2.897, 3.779, 6.518], [3.74, 6.489, 13.427], [0.413, 10.182, 5.694], [8.28, 0.438, 8.894], [2.127, 0.762, 15.586], [4.138, 5.215, 8.357], [7.196, 8.347, 6.083], [3.545, 4.013, 12.363], [7.101, 8.198, 11.777], [1.054, 8.33, 10.296], [1.893, 0.824, 11.31], [1.606, 7.978, 8.86], [6.726, 7.095, 14.291], [1.435, 9.415, 7.934], [3.192, 10.084, 6.046], [8.231, 4.339, 5.394], [0.915, 2.038, 10.834], [5.116, 2.912, 7.82], [6.744, 0.899, 8.609], [8.368, 6.84, 9.877], [7.1, 5.345, 6.076], [7.702, 2.66, 7.121], [7.386, 6.855, 8.579], [3.37, 7.923, 9.169], [7.171, 6.848, 5.395], [0.953, 4.888, 9.526], [4.381, 6.453, 9.355], [2.358, 7.064, 14.099], [7.596, 4.516, 14.451], [3.999, 9.593, 9.685], [8.401, 7.314, 11.447], [6.798, 9.697, 11.198], [1.708, 10.411, 6.678], [7.702, 8.119, 7.612], [9.097, 1.572, 5.305], [4.291, 5.437, 12.343], [2.015, 2.833, 13.952], [4.488, 10.1, 8.275], [6.295, 1.896, 7.418], [1.175, 6.406, 8.553], [3.112, 1.388, 12.188], [5.653, 8.899, 6.101], [4.717, 10.113, 6.666], [10.487, 3.394, 6.608], [5.87, 5.203, 12.613], [3.487, 2.599, 13.224], [1.478, 5.321, 10.949], [4.639, 5.948, 24.695], [8.994, 0.694, 18.852], [5.083, 6.011, 19.433], [6.077, 9.451, 23.168], [10.368, 2.442, 19.374], [3.566, 2.44, 20.342], [1.099, 4.208, 19.111], [9.043, 0.585, 16.718], [2.469, 7.695, 20.565], [6.34, 7.695, 19.158], [3.641, 5.956, 20.872], [6.312, 5.907, 21.063], [2.197, 5.95, 24.643], [0.827, 2.45, 23.163], [9.889, 9.45, 24.694], [4.963, 0.701, 22.877], [8.81, 9.518, 20.791], [7.622, 0.727, 20.526], [10.268, 2.271, 17.242], [10.212, 7.7, 22.88], [5.089, 9.365, 19.405], [4.964, 7.699, 22.881], [1.076, 0.69, 19.169], [10.213, 4.201, 22.878], [10.272, 9.419, 19.344], [2.197, 2.451, 24.636], [5.354, 8.502, 16.579], [8.743, 4.199, 24.272], [6.08, 2.45, 23.173], [7.644, 4.144, 20.537], [9.889, 5.95, 24.694], [7.758, 7.702, 20.601], [6.313, 9.462, 21.063], [4.963, 4.199, 22.88], [2.238, 0.698, 22.681], [6.35, 2.453, 20.923], [0.828, 5.951, 23.168], [2.197, 9.454, 24.641], [3.491, 4.198, 24.269], [7.448, 2.453, 24.65], [7.491, 4.196, 22.687], [9.072, 4.151, 18.985], [2.516, 4.215, 20.522], [10.244, 5.971, 19.344], [7.49, 0.705, 22.688], [8.798, 5.897, 20.8], [7.49, 7.7, 22.686], [4.638, 9.449, 24.692], [3.491, 0.698, 24.266], [6.317, 0.474, 18.963], [6.077, 5.949, 23.17], [3.674, 0.225, 18.65], [3.492, 7.698, 24.27], [7.448, 9.453, 24.641], [7.654, 1.976, 16.078], [2.241, 4.202, 22.682], [1.094, 9.383, 21.001], [8.742, 7.699, 24.27], [9.891, 2.449, 24.692], [10.212, 0.699, 22.876], [8.876, 2.398, 20.754], [1.088, 6.007, 20.979], [4.638, 2.447, 24.695], [1.133, 2.47, 21.04], [10.388, 5.756, 17.286], [2.515, 0.673, 20.537], [7.448, 5.951, 24.643], [9.15, 7.704, 19.091], [3.708, 4.652, 18.676], [2.24, 7.7, 22.686], [0.828, 9.45, 23.167], [8.743, 0.7, 24.271], [0.386, 4.472, 12.878], [1.66, 7.983, 12.944], [4.864, 2.371, 13.978], [6.379, 4.416, 18.912], [6.866, 7.963, 15.945], [2.634, 7.736, 15.533], [2.011, 5.453, 16.9], [1.044, 2.206, 15.586], [7.473, 6.64, 16.87], [9.202, 2.858, 12.061], [10.129, 0.982, 15.101], [10.471, 9.654, 17.29], [2.144, 3.127, 16.678], [3.646, 9.434, 20.852], [10.362, 3.619, 15.004], [4.998, 2.433, 18.569], [7.922, 9.403, 15.953], [2.267, 9.472, 17.053], [7.197, 2.12, 13.742], [8.679, 4.237, 16.616], [1.423, 5.8, 14.447], [3.831, 7.686, 18.913], [1.204, 7.736, 18.952]]}, "structure_after_r2SCAN": {"cell_angstrom": [10.5, 10.5, 30.0], "elements": "Si O O O O O O O O O Si O Si O O Si Si Si O O O O Si O O O O O Si O O Si O O O Si Si O O O O O O O O Si O Si O O Si Si Si O Si Si Si Si O O Si O O Si O O O Si O O Si O O O Hf Hf Hf O O Hf Hf O O O O Hf O O O Hf O O Hf O O O Hf O O Hf Hf Hf O Hf O O O O Hf O Hf O O O Hf Hf O O O O Hf O Hf O Hf O O O O Hf O O O O O O O Hf O O O O Hf Hf Nd O O O Mo O Nd Mo O O O O O O O Nd O Nd Nd Nd O O O", "tags": "10111111100010110000100100100100111111000100100010111111100011001100011121121111111122221112121212122121122122222111212221212212122211211121122211111111111111111111111", "positions_angstrom": [[7.152, 5.597, 13.41], [1.604, 3.578, 8.715], [9.092, 1.598, 9.64], [9.973, 4.101, 9.771], [8.372, 5.979, 12.378], [7.932, 9.731, 9.924], [6.963, 0.358, 12.172], [4.126, 6.057, 10.849], [5.219, 9.459, 10.666], [5.848, 6.997, 9.078], [1.526, 3.075, 7.182], [8.261, 9.441, 5.451], [9.855, 2.641, 10.574], [1.726, 1.472, 7.117], [9.688, 8.169, 11.922], [0.73, 8.627, 11.874], [8.939, 3.014, 6.097], [4.393, 4.19, 7.124], [9.164, 0.213, 7.574], [5.529, 4.785, 6.066], [2.707, 10.409, 10.098], [5.599, 0.946, 6.279], [9.341, 0.075, 5.956], [1.013, 10.219, 12.043], [7.541, 5.536, 7.635], [2.897, 3.779, 6.518], [3.776, 6.513, 13.396], [0.413, 10.182, 5.694], [8.28, 0.438, 8.894], [2.134, 0.582, 15.672], [4.138, 5.215, 8.357], [7.196, 8.347, 6.083], [3.474, 4.029, 12.432], [7.096, 8.166, 11.729], [1.096, 8.298, 10.326], [1.935, 0.808, 11.264], [1.602, 7.974, 8.872], [6.751, 6.971, 14.224], [1.435, 9.415, 7.934], [3.192, 10.084, 6.046], [8.231, 4.339, 5.394], [0.916, 2.025, 10.843], [5.116, 2.912, 7.82], [6.744, 0.899, 8.609], [8.39, 6.837, 9.849], [7.1, 5.345, 6.076], [7.702, 2.66, 7.121], [7.386, 6.855, 8.579], [3.376, 7.912, 9.144], [7.171, 6.848, 5.395], [0.919, 4.895, 9.506], [4.38, 6.451, 9.357], [2.349, 6.93, 14.099], [7.581, 4.389, 14.344], [4.001, 9.581, 9.678], [8.418, 7.302, 11.433], [6.807, 9.667, 11.167], [1.708, 10.411, 6.678], [7.702, 8.119, 7.612], [9.097, 1.572, 5.305], [4.294, 5.424, 12.334], [2.102, 2.51, 13.868], [4.488, 10.1, 8.275], [6.295, 1.896, 7.418], [1.153, 6.414, 8.532], [3.252, 1.415, 11.96], [5.653, 8.899, 6.101], [4.717, 10.113, 6.666], [10.487, 3.394, 6.608], [5.873, 5.153, 12.513], [3.583, 2.51, 13.137], [1.437, 5.304, 10.926], [4.548, 5.681, 24.534], [8.952, 0.443, 18.7], [5.015, 5.753, 19.277], [5.987, 9.184, 23.007], [10.295, 2.184, 19.232], [3.471, 2.194, 20.272], [1.028, 3.956, 18.956], [9.038, 0.32, 16.548], [2.398, 7.433, 20.415], [6.288, 7.435, 18.989], [3.575, 5.705, 20.721], [6.238, 5.655, 20.898], [2.106, 5.683, 24.483], [0.736, 2.183, 23.002], [9.799, 9.183, 24.534], [4.872, 0.434, 22.716], [8.738, 9.257, 20.638], [7.572, 0.454, 20.369], [10.275, 2.018, 17.102], [10.121, 7.433, 22.719], [5.03, 9.108, 19.255], [4.873, 7.432, 22.72], [1.034, 0.419, 19.004], [10.122, 3.934, 22.718], [10.196, 9.155, 19.194], [2.106, 2.183, 24.475], [5.288, 8.146, 16.51], [8.653, 3.931, 24.111], [5.99, 2.183, 23.012], [7.576, 3.887, 20.378], [9.799, 5.682, 24.534], [7.685, 7.436, 20.45], [6.24, 9.192, 20.898], [4.872, 3.932, 22.72], [2.148, 0.43, 22.52], [6.257, 2.182, 20.738], [0.738, 5.684, 23.008], [2.106, 9.186, 24.48], [3.4, 3.93, 24.108], [7.357, 2.185, 24.49], [7.4, 3.928, 22.527], [8.99, 3.876, 18.812], [2.429, 3.973, 20.378], [10.159, 5.694, 19.186], [7.4, 0.438, 22.527], [8.722, 5.623, 20.642], [7.399, 7.432, 22.526], [4.547, 9.182, 24.531], [3.4, 0.431, 24.106], [6.273, 0.208, 18.803], [5.987, 5.681, 23.01], [3.632, 0.006, 18.541], [3.401, 7.431, 24.109], [7.357, 9.186, 24.48], [7.713, 1.772, 15.899], [2.15, 3.934, 22.521], [1.015, 9.112, 20.836], [8.652, 7.432, 24.11], [9.801, 2.181, 24.531], [10.121, 0.432, 22.716], [8.792, 2.141, 20.606], [1.01, 5.75, 20.812], [4.548, 2.18, 24.534], [1.04, 2.205, 20.877], [10.339, 5.511, 17.135], [2.442, 0.411, 20.399], [7.357, 5.684, 24.482], [9.088, 7.441, 18.954], [3.633, 4.398, 18.533], [2.15, 7.432, 22.525], [0.737, 9.183, 23.006], [8.653, 0.432, 24.11], [0.717, 4.134, 12.862], [1.589, 7.866, 12.99], [4.992, 2.318, 13.816], [6.293, 4.143, 18.781], [6.839, 7.652, 15.953], [2.568, 7.551, 15.56], [2.01, 5.362, 16.884], [1.02, 1.984, 15.531], [7.417, 6.226, 16.754], [9.23, 2.888, 12.021], [10.138, 0.718, 14.952], [10.438, 9.398, 17.147], [2.051, 3.105, 16.478], [3.575, 9.164, 20.699], [10.311, 3.339, 14.807], [4.981, 2.175, 18.637], [7.877, 9.101, 16.033], [2.209, 9.268, 17.049], [7.33, 2.07, 13.658], [8.734, 4.006, 16.439], [1.543, 5.57, 14.404], [3.759, 7.432, 18.75], [1.162, 7.471, 18.768]]}, "notes_on_the_results": {"known_limit": "Where our DFT code holds a lanthanide's 4f shell in the core, it uses pslibrary's PAW files with an added f projector. That projector was set by agreement with VASP, so a repeat in VASP isn't wholly independent. "}, "run_times": ["melt and quench of 2 cells with the learned potential PET-MAD, 64 runs (167 atoms): 3,159 to 6,174 s each on 4 vCPUs (AMD EPYC).", "r²SCAN relaxation in our DFT code, 128 runs (167 atoms): 173 to 892 s each on 16 vCPUs (AMD EPYC, Intel Xeon).", "HSE06 single point in our DFT code, 4 runs (167 atoms): 528 to 905 s each on 16 vCPUs (AMD EPYC)."]}